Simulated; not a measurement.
{"formula": "LiAgO2", "space_group": "P4_2/mmc", "property": "spin–orbit splittings at the band edges", "method": {"name": "r²SCAN with spin–orbit coupling", "program": "dft", "known_error": "In our tests on 11 semiconductors with no atom heavier than tellurium, r²SCAN's split-off energies were typically 5% under the measured ones (in Carrier and Wei, arXiv:cond-mat/0403409), while its gaps are usually too narrow, and its spin splittings have had only one test against measurement (Sakano et al., arXiv:1205.3005)."}, "notes": ["The bands, and so the gap, were made self-consistent with spin–orbit coupling, with no atom moved.", "The crystal has an inversion, which with time reversal keeps every level twofold, so no band's spins are split.", "Coordinates of k are in the reciprocal axes of the conventional cell.", "The remaining notes are on the crystal's structure and ground state.", "In our tests on oxides and fluorides of Cu or Ag that is beyond divalent, the gap in r²SCAN was typically 45 to 65% narrower than HSE06's, which may itself be too wide."], "structure": {"cell": {"a": 3.073, "c": 9.768}, "sites": [["Li", "2e", 0, 0, 0.25], ["Ag", "2b", 0.5, 0.5, 0], ["O", "4i", 0, 0.5, 0.133]], "relaxed_in": "r²SCAN", "starting_structure": "a calculated one from the Open Quantum Materials Database"}, "values": {"r²SCAN_gap_without_the_coupling_eV": 0.83, "r²SCAN_gap_with_the_coupling_eV": 0.84, "valence_top_at": "X", "conduction_bottom_at": "near k = (0.28, 0.28, 0)", "valence_spin_splitting_meV": 0, "valence_spin_splitting_coefficient_α_eV_Å": 0, "conduction_spin_splitting_meV": 0, "conduction_spin_splitting_coefficient_α_eV_Å": 0}, "ground_state": {"method": "r²SCAN", "program": "dft", "energy_above_hull_meV_per_atom": 0, "magnetic_order": "none"}, "notes_on_the_results": {"notes": ["Without the coupling, neither edge is a threefold level that lies clear of the other bands, so no split-off energy is given."]}, "run_times": {"this_property": ["r²SCAN+SOC single point with band energies (8 atoms, 144 k-points, with a search for the band edges over many further k-points): 7 s on 16 vCPUs (Intel Xeon)."]}}